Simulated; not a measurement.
{"formula": "YCu2", "space_group": "Imma", "property": "dilute substitutional solute", "of": {"solute": "Si"}, "method": {"name": "r²SCAN supercell, relaxed in a fixed cell and corrected for its strain", "program": "dft", "known_error": "In pure non-magnetic metals, plain r²SCAN missed 22 measured heats of solution by 0.13 eV on average and up to 0.5, 32 changes of volume by 0.6 Å³ and up to 3.8, with transition metals' the worst, and 18 bindings with a vacancy by 0.07 eV and up to 0.2, and all three heats at saturation were 0.3 to 0.7 eV too high; no compound was checked."}, "notes": ["One atom of Si took the place of one of Cu or Y in a supercell of 48 atoms that repeats every 10.0 Å, and the atoms were relaxed in the fixed cell. Each of two unlike sites was calculated."], "caution": "The crystal's structure or ground state is in some doubt; see the notes after the results.", "structure": {"cell": {"a": 4.257, "b": 6.857, "c": 7.256}, "sites": [["Y", "4e", 0, 0.25, 0.0429], ["Cu", "8h", 0, 0.0522, 0.665]], "relaxed_in": "r²SCAN", "starting_structure": "a measured one from the Crystallography Open Database"}, "values": {"replaces": "Cu", "heat_of_solution_from_its_element_eV": -1.45, "chemical_potential_of_the_replaced_atom_for_that_heat_from_its_element_eV": -0.25, "heat_of_solution_at_saturation_eV": 0.28, "change_of_volume_Å3_per_solute_atom": 0.2}, "ground_state": {"method": "r²SCAN", "program": "dft", "energy_above_hull_meV_per_atom": 0, "magnetic_order": "none"}, "notes_on_the_results": {"notes": ["Its heat of solution on Cu is −1.45 eV, counted from Si (space group Fd-3m), so dissolving it gives off heat. That is for the growth of the host that favours the solute most, with a chemical potential, counted from the element at 0 K, of −0.25 eV for Cu, in equilibrium with solid YCu from the Materials Project. The heat would be 1.09 eV on Y, in the growth that favours each. So those differences needn't be site preferences. The Si prefers the site of Cu to that of Y by 2.76 eV where the host is grown poorest in Cu, and the site of Cu to that of Y by 2.43 eV where it is poorest in Y. At saturation the heat on Cu is 0.28 eV, with chemical potentials, counted from the elements at 0 K, of −1.61 eV for Si and −0.14 eV for Cu, in equilibrium with solid YCuSi from the Materials Project. The higher the heat at saturation, the less dissolves.", "With the Si on Cu, relaxing moves the nearest atoms: 4 Cu by 0.04 to 0.14 Å inwards; 2 Y by 0.04 Å outwards. The Si stays on the site, and as nearest neighbours has 4 Cu at 2.39 to 2.56 Å and 2 Y at 2.97 Å. By the cell's stress and the host's bulk modulus, each atom of Si would hardly change the crystal's volume, by 0.2 Å³. This state has no moments, and no run started with one on the solute.", "On Y the Si would change the volume by −8.5 Å³, ends 0.72 Å off the site, and has 6 Cu at 2.49 Å.", "No site between the atoms was calculated. Each cell was relaxed again after the Si had been pushed 0.3 Å off its place, so that no symmetry could hold it. That gained no more than 0.02 eV. A lower form may still have been missed. Zero-point motion and the entropy of vibrations are left out.", "The remaining notes are on the crystal's structure and ground state.", "Learned potentials relaxed some other structures of this formula and put them higher, and DFT didn't calculate them, so one may still be lower."]}, "run_times": {"this_property": ["Choice of a supercell: 3 s on 16 vCPUs (AMD EPYC).", "r²SCAN single point (6 atoms, 1,728 k-points): 2.3 min on 4 vCPUs (Intel Xeon 6975P-C).", "r²SCAN single point, 6 runs: from 34 s (6 atoms, 1,728 k-points) to 2.9 min (48 atoms, 6×6×6 k-mesh) on 16 vCPUs (AMD EPYC), summing to 8.1 min.", "r²SCAN relaxation in a fixed cell, 6 runs (48 atoms, 16 k-points): from 28 s (4 steps) to 60 s (5 steps) on 16 vCPUs, summing to 4.2 min.", "Together these used 3.5 vCPU-hours.", "Its runs, timed or not, include those on the perfect crystal, but not any shared ones behind its elements' energies and its competing phases."]}}